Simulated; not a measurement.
{"formula": "Ag3VSe3S", "space_group": "R3m", "property": "point defect", "of": {"defect": "S vacancy"}, "method": {"name": "HSE06 supercell at one k-point, with the atoms held where r²SCAN+rVV10 left them after a search in PBEsol, and corrected for its size", "program": "VASP 6.6.1, with our DFT code for the band gap and the permittivities, and pydefect 0.10.1 for the correction", "known_error": "Seven anion vacancies' levels were 0.5 eV from measured ones on average."}, "notes": ["Charges from +2 to 0 were calculated, in a supercell of 48 atoms whose images lie 10.3 Å apart. There, at one mean-value k-point, away from Γ, VASP relaxed five defect structures with PBEsol, and then, with r²SCAN+rVV10, the best at each charge that the defect held. A relaxation stops, often at its first step in the second functional, once it is predicted to gain under 4 meV more in the first or 8 meV in the second, and that gain is counted. One that runs out of steps may have up to 50 meV left. The size correction (after Kumagai and Oba) uses a static permittivity of 6.5 to 6.9 by axis.", "VASP then ran HSE06 on one of the defect's structures and on the perfect cell, with the atoms held. Those are the states that were stable in r²SCAN or might become so, and the hybrid hasn't tested any other charge. The valence-band top is the perfect cell's highest level, moved by r²SCAN's step from its k-point to the true top, and the gap of 1.5 eV is HSE06's by our DFT code.", "The remaining notes are on the crystal's structure and ground state.", "r²SCAN+rVV10 puts Cu's and Ag's filled d levels too high, so such a compound's gap is typically 0.6 to 1.1 eV too narrow, and can close."], "caution": "Some of these results are doubtful; see the notes after them.", "structure": {"cell": {"a": 8.378, "c": 10.852}, "sites": [["Ag", "9b", 0.1674, 0.8326, 0], ["V", "3a", 0, 0, 0.1655], ["Se", "9b", 0.1562, 0.8438, 0.2374], ["S", "3a", 0, 0, 0.9614]], "relaxed_in": "r²SCAN+rVV10", "starting_structure": "a calculated one from the Open Quantum Materials Database"}, "values": {"host_band_gap_eV": 1.55, "stable_charges": [0], "further_charges_may_be_stable": true, "transition_levels": []}, "ground_state": {"method": "r²SCAN+rVV10", "program": "our DFT code", "energy_above_hull_meV_per_atom": 92, "magnetic_order": "none"}, "notes_on_the_results": {"notes": ["The defect is neutral at every Fermi level, with no level found in the gap. No positive state was found to be stable in the gap. No negative state was found to be stable in the gap.", "Counting from the valence-band top, the study from r²SCAN+rVV10's energies, in the same gap, has no level in the gap.", "At a charge of 0, its nearest V (at first 2.21 Å away) moves about 0.2 Å outwards, and its 3 nearest Ag (at first 2.46 Å away) move about 0.8 Å inwards.", "No run was made at a negative charge, since the search stops where PBEsol shows no level of the defect's own for more electrons, so such a state isn't ruled out."]}, "run_times": {"this_property": ["Our DFT code, r²SCAN single point, 2 runs (8 atoms): 10 s (54 k-points) and 15 s (196 k-points) on 4 vCPUs (AMD EPYC).", "Our DFT code, r²SCAN single point with band energies, 3 runs (8 atoms, 108 k-points): from 9 s (bands at 8 k-points) to 44 s (bands at 26 k-points) on 4 vCPUs, summing to 85 s.", "Our DFT code, HSE06 single point with band energies (8 atoms, 80 k-points, bands at 3 k-points): 2.4 min on 16 vCPUs (Intel Xeon).", "Our DFT code, r²SCAN single point with band energies (8 atoms, 108 k-points, bands at 4 k-points): 11 s on 4 vCPUs (Intel Xeon).", "Our DFT code, r²SCAN DFPT Γ-point phonons, permittivity and Born charges with their ground state (8 atoms, 108 k-points, further k-points of its own for the field's response): 53 s on 16 vCPUs (Intel Xeon).", "pydefect, finite-size charge corrections, 3 runs: 2 to 3 s each on 4 vCPUs (AMD EPYC), summing to 7 s.", "Its runs, timed or not, include those on the perfect crystal, and the semilocal search for the defect's structures."]}}